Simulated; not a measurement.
{"formula": "Cs2BaTlSb2", "space_group": "Pmc2_1", "property": "electric field gradients and quadrupole couplings", "method": {"name": "r²SCAN+rVV10", "program": "dft", "known_error": "In our tests on 74 crystals, 83 quadrupole couplings of various elements lay typically 10% from the measured ones, and within 25% four times in five, though small ones can be far off."}, "notes": ["The gradients are for atoms at rest. Vzz is the tensor's principal value of largest size. A coupling is the size of eQVzz/h, for the isotope's tabulated quadrupole moment Q (Stone, IAEA, INDC(NDS)-0833, 2021). A site's number counts its element's sites in the structure's order.", "Spin–orbit coupling is left out, which can move the gradients at and beside Tl and Sb. In our tests it moved some heavy elements' by next to nothing, and Bi's in Bi₂Se₃ by over half.", "We haven't compared a gradient at Tl with measurement, so the known error doesn't cover it."], "caution": "Some of these results are doubtful; see the notes after them.", "values": {"sites": {"Cs1": {"Vzz_1e21_V_per_m2": -7.12, "asymmetry": 0.67, "isotope": "133Cs", "quadrupole_coupling_size_MHz": 0.591, "highest_NQR_line_MHz": 0.12}, "Cs2": {"Vzz_1e21_V_per_m2": 7.86, "asymmetry": 0.83, "isotope": "133Cs", "quadrupole_coupling_size_MHz": 0.651, "highest_NQR_line_MHz": 0.129}, "Ba": {"Vzz_1e21_V_per_m2": 6.54, "asymmetry": 0.35, "isotope": "137Ba", "quadrupole_coupling_size_MHz": 37.3, "highest_NQR_line_MHz": 19.0}, "Tl": {"Vzz_1e21_V_per_m2": 12.0, "asymmetry": 0.52}, "Sb1": {"Vzz_1e21_V_per_m2": 36.4, "asymmetry": 0.28, "Vzz_axis": "along a", "isotope": "121Sb", "quadrupole_coupling_size_MHz": 478, "highest_NQR_line_MHz": 141}, "Sb2": {"Vzz_1e21_V_per_m2": 22.0, "asymmetry": 0.87, "Vzz_axis": "at 29° to its shortest bond (to Tl)", "isotope": "121Sb", "quadrupole_coupling_size_MHz": 289, "highest_NQR_line_MHz": 78.2}}}, "structure": {"cell": {"a": 5.639, "b": 10.291, "c": 8.41}, "sites": [["Cs", "2a", 0, 0.157, 0], ["Cs", "2b", 0.5, 0.0657, 0.3038], ["Ba", "2a", 0, 0.474, 0.299], ["Tl", "2b", 0.5, 0.3198, 0.6483], ["Sb", "2a", 0, 0.2123, 0.567], ["Sb", "2b", 0.5, 0.3907, 0.0266]], "relaxed_in": "r²SCAN+rVV10", "starting_structure": "a calculated one from the Alexandria database"}, "ground_state": {"method": "r²SCAN+rVV10", "program": "dft", "energy_above_hull_meV_per_atom": 18, "magnetic_order": "none"}, "notes_on_the_results": {"notes": ["By Löwdin's projections, Sb1's p orbital along the axis of Vzz holds 0.97 electrons, and the two across it 1.35 each on average; Sb2's p orbital along the axis of Vzz holds 1.07 electrons, and the two across it 1.31 each on average. These counts move charge from anions to cations, so they compare only between sites with like neighbours, and to about 0.03 electron. In our tests such counts followed large changes of a gradient, but not always those of about 10%.", "At Cs1, Cs2, Ba and Tl, a coarser mesh of k-points may change the gradient by up to a quarter, or by 0.04 × 10²¹ V/m² where it is small.", "Where the asymmetry is near 1, Vzz's sign and axis say little.", "The remaining notes are on the crystal's structure and ground state.", "The crystal's relaxation moved far from the starting structure."]}, "run_times": {"this_property": ["r²SCAN+rVV10 single point with electric field gradients, 2 runs (12 atoms): 17 s (200 k-points) and 43 s (420 k-points) on 16 vCPUs.", "r²SCAN+rVV10 single point (12 atoms, 200 k-points): 67 s on 16 vCPUs (Intel Xeon).", "Together these used 34 vCPU-minutes."]}}